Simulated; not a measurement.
{"formula": "SrNi2F6", "space_group": "P-31m", "property": "electronic permittivity and Born charges", "method": {"name": "HSE06 perturbation theory, with the ions held, on the structure from r²SCAN+U (U = 2.4 eV on Ni), in its magnetic order", "program": "dft", "known_error": "In our tests of HSE06 on 15 magnetic insulators, beside four in which it gave no value or didn't finish, the electronic permittivity was typically 6% from the measured one, and no crystal's mean error was much over 10%, except in two compounds of Eu, whose values were 20 and 51% too high."}, "notes": ["The indices and the reflectance, at normal incidence, hold well below the gap and above the vibrations, and the polarisability is by Clausius and Mossotti's relation. A single permittivity is a mean over directions, and the single index and the reflectance follow from the mean electronic permittivity. The principal indices are listed lowest first, and the birefringence is their spread.", "Tensors have x along a and y in the plane of a and b, and a Born tensor is that of the atom at its site's listed position, with a row for each direction of the field.", "The structure's stability wasn't tested in HSE06.", "The remaining notes are on the crystal's structure and ground state.", "In our tests on five chlorides and bromides, the gap in r²SCAN with a U was up to 1.5 eV too narrow. We have tested no fluoride, whose gap may be several eV too narrow.", "r²SCAN+U can choose the wrong magnetic order, or give one to a crystal that really has none."], "caution": "The crystal's structure or ground state is in some doubt; see the notes after the results.", "values": {"electronic_permittivity": 2.17, "refractive_index": 1.47, "principal_refractive_indices": [1.454, 1.481, 1.481], "birefringence": 0.027, "reflectance_below_the_gap": 0.037, "electronic_polarisability_Å3_per_formula_unit": 8.36, "electronic_permittivity_tensor": [[2.19, 0, 0], [0, 2.19, 0], [0, 0, 2.12]], "born_charges_e": [{"site": "Sr", "mean": 2.51, "tensor": [[2.38, 0, 0], [0, 2.38, 0], [0, 0, 2.77]]}, {"site": "Ni", "mean": 2.03, "tensor": [[2.18, 0, 0], [0, 2.18, 0], [0, 0, 1.72]]}, {"site": "F", "mean": -1.09, "tensor": [[-1.01, 0, -0.36], [0, -1.24, 0], [-0.37, 0, -1.03]]}]}, "structure": {"cell": {"a": 5.247, "c": 5.24}, "sites": [["Sr", "1a", 0, 0, 0], ["Ni", "2d", "1/3", "2/3", 0.5], ["F", "6k", 0.3637, 0, 0.2884]], "relaxed_in": "r²SCAN+U (U = 2.4 eV on Ni)", "starting_structure": "a calculated one from the Alexandria database"}, "ground_state": {"method": "r²SCAN+U", "program": "dft", "energy_above_hull_meV_per_atom": 14, "magnetic_order": "ferromagnetic", "kind_of_order_is_decided_in_this_method": false}, "notes_on_the_results": {"notes": ["The remaining notes are on the crystal's structure and ground state.", "The magnetic order is undecided, since the lowest states are too close to rank with confidence.", "The gap depends on the order: in r²SCAN+U and on the same k-points, another state, with opposed spins and no net moment, has a gap that is 0.07 eV wider."]}, "run_times": {"this_property": ["HSE06 single point (9 atoms, 3×3×3 k-mesh, spin-polarised): 9 s on 16 vCPUs (AMD EPYC).", "HSE06 DFPT permittivity and Born charges with their ground state (9 atoms, 3×3×3 k-mesh, further k-points of its own for the field's response, spin-polarised): 78 s on 16 vCPUs (AMD EPYC).", "Together these used 23 vCPU-minutes."]}}